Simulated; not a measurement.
{"formula": "Sr5Cu2N4", "space_group": "P4/ncc", "property": "refractive index and optical absorption", "method": {"name": "r²SCAN by independent particles, moved to HSE06's gap, without excitons, local fields, phonons or spin–orbit coupling", "program": "dft", "known_error": "In our tests on 54 crystals with direct gaps over 1.2 eV, it missed the refractive index measured below the gap by 3% on average, while Abbe numbers were about a quarter too high, and absorption near the edge was often only half the measured."}, "notes": ["The onsets share the error of HSE06's gap. In our tests on 80 compounds of Cu or Ag, HSE06 missed the measured gap by 0.35 eV on average, and was usually too narrow."], "caution": "Some of these results are doubtful; see the notes after them.", "structure": {"origin_choice": 2, "cell": {"a": 8.604, "c": 12.569}, "sites": [["Sr", "4c", 0.25, 0.25, 0.1453], ["Sr", "16g", 0.0765, 0.6329, 0.0942], ["Cu", "8f", 0.0923, 0.9077, 0.25], ["N", "16g", 0.0504, 0.6402, 0.8907]], "relaxed_in": "r²SCAN", "starting_structure": "a guess, made by putting other elements into another crystal's structure, and relaxing or resizing it with learned potentials"}, "values": {"refractive_index_at_long_wavelengths": 2.74, "electronic_permittivity": 7.51, "refractive_index_at_589_nm": 2.64, "refractive_index_at_589_nm_by_polarisation": {"across c": 2.29, "along c": 3.22}, "birefringence_at_long_wavelengths": 0.058, "birefringence_at_589_nm": 0.933, "abbe_number": null, "onset_of_direct_absorption_at_1_per_μm_eV": 0.81, "onset_above_band_gap_eV": 0.04, "onset_of_direct_absorption_at_10_per_μm_eV": 1.18, "direct_absorption_at_589_nm_per_μm": 5.7, "efficiency_of_an_ideal_solar_cell_0.5_μm_thick_by_direct_absorption_percent": 24.3}, "ground_state": {"method": "r²SCAN", "program": "dft", "energy_above_hull_meV_per_atom": 9, "magnetic_order": "none"}, "notes_on_the_results": {"notes": ["Every transition is moved up by 0.58 eV, which makes the least direct gap 0.77 eV, as in HSE06. That is also its band gap.", "The transition across r²SCAN's least direct gap, at Γ, is weak: its Kane energy 2|p|²/m is 0.02 eV, as a mean over polarisations (0.02 across c and 0.00 along c). That is summed over the 4 transitions within about 0.03 eV of the lowest. The first transition at that point whose mean Kane energy is 1 eV or more lies 1.75 eV higher.", "Some polarisation reaches 1 per μm at 0.80 eV, and at 0.89 eV all of them do, a spread of 0.09 eV. By axis, it is first reached at 0.80 eV across c and 0.89 eV along c.", "Up to 8 eV, the mean ε₂, smoothed by 0.1 eV, has peaks of 5.3 at 1.3 eV, 6.2 at 2.9 eV, 6.5 at 4.5 eV and 3.8 at 7.3 eV.", "Light of 589 nm lies above the direct gap, so the index there is the real part of a complex one, which we haven't tested and which can change fast with the wavelength. The mean index rises by 0.4864 from 656 to 486 nm, for an Abbe number of 3.4, which doesn't count, since the crystal absorbs at or near those wavelengths.", "Sunlight (AM1.5G) offers 56.3 mA/cm² above the band gap of 0.77 eV, of which a film 500 nm thick on a mirror, with no reflection at its front, absorbs 53.9. With only the radiative loss of a perfect absorber with that gap, a film's efficiency would be 24.3%. That is as uncertain as the absorption near the edge.", "The shift exceeds the gap that it corrects, so the strength of the absorption near the edge is uncertain.", "The remaining notes are on the crystal's structure and ground state.", "In r²SCAN, a gap as narrow as this crystal's is often half the real one, or less."]}, "run_times": {"this_property": ["HSE06 single point with band energies, 2 runs (44 atoms, 8 k-points): 45 s (bands at 3 k-points) and 56 s (bands at 5 k-points) on 32 vCPUs (AMD EPYC).", "HSE06 single point (44 atoms, 8 k-points): 32 s on 32 vCPUs (AMD EPYC).", "r²SCAN single point with independent-particle optics (44 atoms, 36 k-points, 18-point k-mesh for the optics, 491 bands, k·p interpolation between the k-points): 84 s on 16 vCPUs (AMD EPYC).", "r²SCAN single point with independent-particle optics (44 atoms, 36 k-points, 1 k-point for the optics, 153 empty bands): 37 s on 16 vCPUs (AMD EPYC).", "Together these used 1.7 vCPU-hours."]}}